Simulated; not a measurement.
{"material": "In₀.₁₂₅Al₀.₈₇₅N/AlN on AlN(10−10)", "family": "junctions of wurtzite nitrides and oxides", "design": {"substrate": "AlN", "face": "10-10", "first": "In0.125Al0.875N", "second": "AlN"}, "junction": "In₀.₁₂₅Al₀.₈₇₅N/AlN on AlN(10−10)", "substrate": "AlN", "face": "10-10", "method": "VASP. Each layer is strained to the substrate's lattice and relaxed in r²SCAN+rVV10. Its band edges are HSE06's, plus the shift that spin–orbit coupling gives the valence edge in r²SCAN. A superlattice of the two, relaxed in r²SCAN, lines them up. An alloy's conduction edge is the centre of its lowest unfolded valley.", "check_against_measurements": {"summary": "Against ten measured wurtzite junctions, all with GaN or ZnO as one side, changes in the barrier for holes were worse than predicting none. That comes from ScAlN on GaN, which missed a second-hand value (Jin et al., 2020, as quoted by Lonergan et al., 2026) by 0.79 eV. Our DFT code gives the same barrier within 0.01, and the cause is unchecked. Scandium was left out of these rules after that was seen. The other nine missed by 0.07 on average, where their measured barriers average only 0.11 and none is over 0.25, so they miss the bar too. Of four barriers for electrons, two came out at about half the measured value, and one at over twice it. Larger barriers are unchecked, and the gaps weren't scored.", "properties": {"barrier for electrons": {"bar": "missed, with only four measured junctions against the six needed, which were 0.18 eV off on barriers that average 0.33", "least_change_taken_as_resolved": "0.35 eV"}, "barrier for holes": {"bar": "missed, with an error in a change of 0.25 eV, or 0.09 without one junction with scandium, where predicting no change has 0.17 and the bar is half of that", "least_change_taken_as_resolved": "0.35 eV"}}, "failed": {"barrier for holes, counting one junction with scandium, which was then left out of the family": "an error in a change of 0.25 eV, against a bar of 0.09 and 0.17 for predicting no change"}}, "limits": "The atoms are at rest and the interfaces abrupt. Each layer is taken as coherent and uniform, whether or not it could be grown so. This method's gaps are mostly too small, by up to about 0.3 eV in cubic III–V compounds, 0.5 in cubic II–VI ones and 0.9 in ZnO, so it can close a narrow gap that is really open. An alloy's small cell can split its top valence bands without any strain, which lifts its valence edge. The small cell also mixes the valleys, so the conduction edge can lie 0.3 eV above the cell's lowest level, and is then uncertain by about 0.1.", "definition": "A barrier is the step in energy that a carrier meets in passing from the first layer into the second, as the mean of the superlattice's two interfaces. For electrons it is the second layer's conduction edge less the first's, and for holes the first layer's valence edge less the second's.", "barriers_eV": {"HSE06": {"electrons": 0.79, "holes": 0.23}, "HSE06 with spin–orbit coupling": {"electrons": 0.79, "holes": 0.238}}, "alignment_as_calculated": "of type I, with both carriers in the first layer, though its smaller barrier is near enough to zero for the method's error to change the type", "first_layer": {"material": "In0.125Al0.875N", "cell": "one special quasirandom structure of 32 atoms", "unstrained_a_by_Vegards_law_A": 3.157, "mean_strain_in_plane_percent": -1.79, "strain_along_growth_axis_percent": 1.2, "mean_tensile_stress_in_plane_GPa": -7.7, "mean_bond_lengths_A": {"Al–N": 1.887, "In–N": 2.077}, "band_gap_eV": {"HSE06": 4.615, "HSE06 with spin–orbit coupling": 4.607}, "HSE06_valleys_above_conduction_edge_eV": {"Γ": [0.0], "U": [1.31, 1.42, 1.31], "K": [1.63], "M": [1.98, 2.3, 1.98]}, "r2SCAN_splitting_of_top_two_valence_bands_by_strain_and_the_cells_low_symmetry_eV": 0.019, "structure_before_relaxing": {"cell_A": [[9.94, 0.0, 0.0], [0.0, 6.204, 0.0], [0.0, -3.102, 5.528]], "symbols": ["In", "N", "Al", "N", "Al", "N", "In", "N", "Al", "N", "Al", "N", "Al", "N", "Al", "N", "Al", "N", "Al", "N", "Al", "N", "Al", "N", "Al", "N", "Al", "N", "Al", "N", "Al", "N"], "positions_A": [[1.242, -0.0, 1.843], [3.106, -0.0, 1.843], [3.728, 1.551, 0.921], [0.621, 1.551, 0.921], [1.242, -1.551, 4.606], [3.106, -1.551, 4.606], [3.728, -0.0, 3.685], [0.621, -0.0, 3.685], [1.242, 3.102, 1.843], [3.106, 3.102, 1.843], [3.728, 4.653, 0.921], [0.621, 4.653, 0.921], [1.242, 1.551, 4.606], [3.106, 1.551, 4.606], [3.728, 3.102, 3.685], [0.621, 3.102, 3.685], [6.212, -0.0, 1.843], [8.076, -0.0, 1.843], [8.698, 1.551, 0.921], [5.591, 1.551, 0.921], [6.212, -1.551, 4.606], [8.076, -1.551, 4.606], [8.698, -0.0, 3.685], [5.591, -0.0, 3.685], [6.212, 3.102, 1.843], [8.076, 3.102, 1.843], [8.698, 4.653, 0.921], [5.591, 4.653, 0.921], [6.212, 1.551, 4.606], [8.076, 1.551, 4.606], [8.698, 3.102, 3.685], [5.591, 3.102, 3.685]]}, "structure_after_relaxing": {"cell_A": [[9.94, 0.0, 0.0], [0.0, 6.204, 0.0], [0.0, -3.102, 5.534]], "symbols": ["In", "N", "Al", "N", "Al", "N", "In", "N", "Al", "N", "Al", "N", "Al", "N", "Al", "N", "Al", "N", "Al", "N", "Al", "N", "Al", "N", "Al", "N", "Al", "N", "Al", "N", "Al", "N"], "positions_A": [[1.189, -0.0, 1.853], [3.286, -0.0, 1.716], [3.752, 1.565, 0.901], [0.55, 1.685, 0.845], [1.162, -1.562, 4.637], [3.042, -1.672, 4.714], [3.759, -0.0, 3.719], [0.564, 0.0, 3.831], [1.211, 3.102, 1.834], [3.135, 3.102, 1.859], [3.752, 4.639, 0.901], [0.55, 4.519, 0.845], [1.162, 1.562, 4.637], [3.042, 1.673, 4.714], [3.677, 3.102, 3.705], [0.629, 3.102, 3.655], [6.237, 0.0, 1.814], [8.132, -0.0, 1.841], [8.637, 1.576, 0.911], [5.648, 1.563, 0.887], [6.246, -1.576, 4.612], [8.109, -1.579, 4.624], [8.616, 0.0, 3.705], [5.865, 0.0, 3.668], [6.184, 3.102, 1.854], [8.058, 3.102, 1.874], [8.637, 4.628, 0.911], [5.648, 4.641, 0.887], [6.246, 1.576, 4.612], [8.109, 1.579, 4.624], [8.68, 3.102, 3.672], [5.586, 3.102, 3.678]]}}, "second_layer": {"material": "AlN", "cell": "four atoms", "unstrained_a_by_Vegards_law_A": 3.102, "mean_strain_in_plane_percent": 0.0, "strain_along_growth_axis_percent": 0.01, "mean_tensile_stress_in_plane_GPa": 0.0, "mean_bond_lengths_A": {"Al–N": 1.888}, "band_gap_eV": {"HSE06": 5.636, "HSE06 with spin–orbit coupling": 5.635}, "HSE06_valleys_above_conduction_edge_eV": {"Γ": [0.0], "U": [0.67, 0.67, 0.67], "K": [0.71], "M": [1.55, 1.55, 1.55]}, "r2SCAN_splitting_of_top_two_valence_bands_eV": 0.223, "structure_before_relaxing": {"cell_A": [[4.97, 0.0, 0.0], [0.0, 3.102, 0.0], [0.0, -1.551, 2.686]], "symbols": ["Al", "N", "Al", "N"], "positions_A": [[1.242, -0.0, 1.791], [3.106, -0.0, 1.791], [3.728, 1.551, 0.895], [0.621, 1.551, 0.895]]}, "structure_after_relaxing": {"cell_A": [[4.97, 0.0, 0.0], [0.0, 3.102, 0.0], [0.0, -1.551, 2.687]], "symbols": ["Al", "N", "Al", "N"], "positions_A": [[1.226, 0.0, 1.791], [3.123, -0.0, 1.791], [3.711, 1.551, 0.895], [0.638, 1.551, 0.896]]}}, "superlattice_before_relaxing": {"cell_A": [[9.94, 0.0, 0.0], [0.0, 6.204, 0.0], [0.0, 0.0, 21.814]], "symbols": ["In", "N", "Al", "N", "Al", "N", "In", "N", "Al", "N", "Al", "N", "Al", "N", "Al", "N", "Al", "N", "Al", "N", "Al", "N", "Al", "N", "Al", "N", "Al", "N", "Al", "N", "Al", "N", "In", "N", "Al", "N", "Al", "N", "In", "N", "Al", "N", "Al", "N", "Al", "N", "Al", "N", "Al", "N", "Al", "N", "Al", "N", "Al", "N", "Al", "N", "Al", "N", "Al", "N", "Al", "N", "Al", "N", "Al", "N", "Al", "N", "Al", "N", "Al", "N", "Al", "N", "Al", "N", "Al", "N", "Al", "N", "Al", "N", "Al", "N", "Al", "N", "Al", "N", "Al", "N", "Al", "N", "Al", "N", "Al", "N", "Al", "N", "Al", "N", "Al", "N", "Al", "N", "Al", "N", "Al", "N", "Al", "N", "Al", "N", "Al", "N", "Al", "N", "Al", "N", "Al", "N", "Al", "N", "Al", "N", "Al", "N"], "positions_A": [[1.189, 6.204, 1.853], [3.286, 0.0, 1.716], [3.752, 1.565, 0.901], [0.55, 1.685, 0.845], [1.162, 4.642, 4.637], [3.042, 4.532, 4.714], [3.759, 0.0, 3.719], [0.564, -0.0, 3.831], [1.211, 3.102, 1.834], [3.135, 3.102, 1.859], [3.752, 4.639, 0.901], [0.55, 4.519, 0.845], [1.162, 1.562, 4.637], [3.042, 1.673, 4.714], [3.677, 3.102, 3.705], [0.629, 3.102, 3.655], [6.237, -0.0, 1.814], [8.132, 0.0, 1.841], [8.637, 1.576, 0.911], [5.648, 1.563, 0.887], [6.246, 4.628, 4.612], [8.109, 4.625, 4.624], [8.616, -0.0, 3.705], [5.865, 0.0, 3.668], [6.184, 3.102, 1.854], [8.058, 3.102, 1.874], [8.637, 4.628, 0.911], [5.648, 4.641, 0.887], [6.246, 1.576, 4.612], [8.109, 1.579, 4.624], [8.68, 3.102, 3.672], [5.586, 3.102, 3.678], [1.189, 3.102, 7.387], [3.286, 3.102, 7.25], [3.752, 4.667, 6.435], [0.55, 4.787, 6.379], [1.162, 1.54, 10.171], [3.042, 1.43, 10.248], [3.759, 3.102, 9.253], [0.564, 3.102, 9.365], [1.211, 6.204, 7.368], [3.135, -0.0, 7.393], [3.752, 1.537, 6.435], [0.55, 1.417, 6.379], [1.162, 4.664, 10.171], [3.042, 4.775, 10.248], [3.677, -0.0, 9.239], [0.629, 0.0, 9.189], [6.237, 3.102, 7.348], [8.132, 3.102, 7.375], [8.637, 4.678, 6.445], [5.648, 4.665, 6.421], [6.246, 1.526, 10.146], [8.109, 1.523, 10.158], [8.616, 3.102, 9.239], [5.865, 3.102, 9.202], [6.184, -0.0, 7.388], [8.058, 6.204, 7.408], [8.637, 1.526, 6.445], [5.648, 1.539, 6.421], [6.246, 4.678, 10.146], [8.109, 4.681, 10.158], [8.68, 0.0, 9.206], [5.586, 0.0, 9.211], [1.226, -0.0, 12.859], [3.123, -0.0, 12.859], [3.711, 1.551, 11.963], [0.638, 1.551, 11.963], [1.226, 4.653, 15.546], [3.123, 4.653, 15.545], [3.711, -0.0, 14.65], [0.638, -0.0, 14.65], [1.226, 3.102, 18.232], [3.123, 3.102, 18.232], [3.711, 4.653, 17.336], [0.638, 4.653, 17.337], [1.226, 1.551, 20.919], [3.123, 1.551, 20.919], [3.711, 3.102, 20.023], [0.638, 3.102, 20.023], [1.226, 3.102, 12.859], [3.123, 3.102, 12.859], [3.711, 4.653, 11.963], [0.638, 4.653, 11.963], [1.226, 1.551, 15.546], [3.123, 1.551, 15.545], [3.711, 3.102, 14.65], [0.638, 3.102, 14.65], [1.226, -0.0, 18.232], [3.123, -0.0, 18.232], [3.711, 1.551, 17.336], [0.638, 1.551, 17.337], [1.226, 4.653, 20.919], [3.123, 4.653, 20.919], [3.711, -0.0, 20.023], [0.638, -0.0, 20.023], [6.196, -0.0, 12.859], [8.093, -0.0, 12.859], [8.681, 1.551, 11.963], [5.608, 1.551, 11.963], [6.196, 4.653, 15.546], [8.093, 4.653, 15.545], [8.681, -0.0, 14.65], [5.608, -0.0, 14.65], [6.196, 3.102, 18.232], [8.093, 3.102, 18.232], [8.681, 4.653, 17.336], [5.608, 4.653, 17.337], [6.196, 1.551, 20.919], [8.093, 1.551, 20.919], [8.681, 3.102, 20.023], [5.608, 3.102, 20.023], [6.196, 3.102, 12.859], [8.093, 3.102, 12.859], [8.681, 4.653, 11.963], [5.608, 4.653, 11.963], [6.196, 1.551, 15.546], [8.093, 1.551, 15.545], [8.681, 3.102, 14.65], [5.608, 3.102, 14.65], [6.196, -0.0, 18.232], [8.093, -0.0, 18.232], [8.681, 1.551, 17.336], [5.608, 1.551, 17.337], [6.196, 4.653, 20.919], [8.093, 4.653, 20.919], [8.681, -0.0, 20.023], [5.608, -0.0, 20.023]]}, "superlattice_after_relaxing": {"cell_A": [[9.94, 0.0, 0.0], [0.0, 6.204, 0.0], [0.0, 0.0, 21.814]], "symbols": ["In", "N", "Al", "N", "Al", "N", "In", "N", "Al", "N", "Al", "N", "Al", "N", "Al", "N", "Al", "N", "Al", "N", "Al", "N", "Al", "N", "Al", "N", "Al", "N", "Al", "N", "Al", "N", "In", "N", "Al", "N", "Al", "N", "In", "N", "Al", "N", "Al", "N", "Al", "N", "Al", "N", "Al", "N", "Al", "N", "Al", "N", "Al", "N", "Al", "N", "Al", "N", "Al", "N", "Al", "N", "Al", "N", "Al", "N", "Al", "N", "Al", "N", "Al", "N", "Al", "N", "Al", "N", "Al", "N", "Al", "N", "Al", "N", "Al", "N", "Al", "N", "Al", "N", "Al", "N", "Al", "N", "Al", "N", "Al", "N", "Al", "N", "Al", "N", "Al", "N", "Al", "N", "Al", "N", "Al", "N", "Al", "N", "Al", "N", "Al", "N", "Al", "N", "Al", "N", "Al", "N", "Al", "N", "Al", "N", "Al", "N"], "positions_A": [[1.172, 6.204, 1.824], [3.27, -0.0, 1.645], [3.761, 1.591, 0.88], [0.565, 1.705, 0.819], [1.176, 4.641, 4.638], [3.055, 4.54, 4.704], [3.749, -0.0, 3.666], [0.581, 0.0, 3.823], [1.221, 3.102, 1.839], [3.14, 3.102, 1.867], [3.761, 4.613, 0.88], [0.565, 4.499, 0.819], [1.176, 1.563, 4.638], [3.055, 1.664, 4.704], [3.689, 3.102, 3.708], [0.637, 3.102, 3.659], [6.253, 0.0, 1.832], [8.154, -0.0, 1.847], [8.644, 1.586, 0.921], [5.653, 1.565, 0.935], [6.25, 4.631, 4.619], [8.116, 4.628, 4.629], [8.631, -0.0, 3.712], [5.86, 0.0, 3.677], [6.196, 3.102, 1.886], [8.071, 3.102, 1.896], [8.644, 4.618, 0.921], [5.653, 4.639, 0.935], [6.25, 1.573, 4.619], [8.116, 1.576, 4.629], [8.689, 3.102, 3.686], [5.596, 3.102, 3.697], [1.189, 3.102, 7.428], [3.287, 3.102, 7.26], [3.756, 4.665, 6.432], [0.563, 4.778, 6.385], [1.171, 1.51, 10.195], [3.044, 1.411, 10.239], [3.763, 3.102, 9.276], [0.571, 3.102, 9.431], [1.22, 6.204, 7.364], [3.142, -0.0, 7.382], [3.756, 1.539, 6.432], [0.563, 1.426, 6.385], [1.171, 4.694, 10.195], [3.044, 4.793, 10.239], [3.689, 0.0, 9.221], [0.629, 0.0, 9.18], [6.244, 3.102, 7.347], [8.146, 3.102, 7.379], [8.648, 4.676, 6.444], [5.653, 4.662, 6.423], [6.247, 1.52, 10.13], [8.12, 1.517, 10.146], [8.621, 3.102, 9.246], [5.872, 3.102, 9.197], [6.192, 0.0, 7.376], [8.066, 6.204, 7.396], [8.648, 1.528, 6.444], [5.653, 1.542, 6.423], [6.247, 4.684, 10.13], [8.12, 4.687, 10.146], [8.685, -0.0, 9.187], [5.597, 0.0, 9.191], [1.221, 0.0, 12.887], [3.117, -0.0, 12.905], [3.698, 1.524, 11.98], [0.62, 1.533, 11.989], [1.218, 4.653, 15.546], [3.118, 4.65, 15.551], [3.71, -0.0, 14.673], [0.625, 0.0, 14.664], [1.221, 3.102, 18.208], [3.119, 3.102, 18.223], [3.707, 4.654, 17.339], [0.63, 4.657, 17.331], [1.218, 1.58, 20.896], [3.123, 1.57, 20.92], [3.709, 3.102, 20.006], [0.628, 3.102, 19.974], [1.215, 3.102, 12.852], [3.119, 3.102, 12.847], [3.698, 4.68, 11.98], [0.62, 4.671, 11.989], [1.218, 1.551, 15.546], [3.118, 1.554, 15.551], [3.703, 3.102, 14.646], [0.632, 3.102, 14.646], [1.218, 0.0, 18.235], [3.119, -0.0, 18.241], [3.707, 1.55, 17.339], [0.63, 1.547, 17.331], [1.218, 4.624, 20.896], [3.123, 4.634, 20.92], [3.701, -0.0, 20.039], [0.639, 0.0, 20.034], [6.184, 0.0, 12.841], [8.074, -0.0, 12.855], [8.674, 1.541, 11.952], [5.601, 1.548, 11.916], [6.19, 4.651, 15.539], [8.085, 4.651, 15.542], [8.669, -0.0, 14.647], [5.604, 0.0, 14.64], [6.191, 3.102, 18.235], [8.083, 3.102, 18.233], [8.672, 4.653, 17.337], [5.604, 4.654, 17.336], [6.195, 1.556, 20.936], [8.079, 1.555, 20.932], [8.675, 3.102, 20.024], [5.602, 3.102, 20.03], [6.185, 3.102, 12.827], [8.081, 3.102, 12.837], [8.674, 4.663, 11.952], [5.601, 4.656, 11.916], [6.19, 1.553, 15.539], [8.085, 1.553, 15.542], [8.672, 3.102, 14.638], [5.602, 3.102, 14.629], [6.19, 0.0, 18.244], [8.088, -0.0, 18.244], [8.672, 1.551, 17.337], [5.604, 1.55, 17.336], [6.195, 4.648, 20.936], [8.079, 4.649, 20.932], [8.676, -0.0, 20.043], [5.599, 0.0, 20.044]]}, "run_times": ["r²SCAN+rVV10 relaxation of a strained layer in VASP, 2 runs (4 to 32 atoms): 80 to 772 s each on 16 vCPUs (AMD EPYC).", "r²SCAN and HSE06 levels of a strained layer in VASP, 2 runs (4 to 32 atoms): 66 to 691 s each on 16 vCPUs (Intel Xeon).", "r²SCAN levels of a strained layer, without and with spin–orbit coupling, in VASP, 2 runs (4 to 32 atoms): 36 to 490 s each on 16 vCPUs (AMD EPYC).", "r²SCAN relaxation of the superlattice in VASP (128 atoms): 446 s on 60 vCPUs (Intel Xeon)."]}